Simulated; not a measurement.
{"material": "amorphous SiO₂/largely crystalline HfO₂ with an oxide layer of 50% Ba and 50% Mg, at 10.9×10¹⁴ cations/cm²", "family": "thinner and thicker dipole layers between amorphous silica and largely crystalline hafnia", "design": {"dopant": "Ba", "codopant": "Mg", "share": 50, "cations": 12}, "added_cations_1e14_per_cm2": {"Ba": 5.44, "Mg": 5.44}, "method": "Learned potentials made this structure. NEP89 quenched the two films, and PET-MAD relaxed them, and then, with every mass set to 25 u, melted the middle of the stack at 5000 K, held it at 3200 K for 4.5 ps, cooled it to 1400 K in 9 ps and then to 100 K, and relaxed it. r²SCAN at 500 eV (PAW, Γ point, dipole correction) then relaxed it for up to 12 steps, towards 0.12 eV/Å. Atoms tagged 0 stayed where the potentials put them, and those tagged 2 moved as one body. The undoped stacks' and crystalline oxides' values were calculated beforehand in the DFT code, with the same PAW files. A threshold shift is the vacuum step of a blank, which is the same stack with a layer of HfO₂, less this stack's. The blank's layer has as many cations as this one. What HSE06 adds to the blank is taken from a blank with eight. No cell was tested for whether bonds still join the silica to the hafnia.", "check_against_measurements": "At this dose the method failed its check. With La, Al and Y, mean shifts from the blank were 0.37 V off, where predicting no shift gives 0.29, though the three came out in the measured order. From the stack with no layer, which wasn't the check's zero, they were 0.20 V off. The measured values were interpolated or scaled from other doses, and the other elements and quantities are unchecked at this one. No measured shift was compared for Ba. Measured with Mg alone, in other stacks: −0.2 V (Ritzenthaler et al., ICICDT 2015) and −0.5 V (Sato et al., VLSI Symposium 2008), both at unknown doses.", "limits": "There is no silicon channel, gate metal or fixed charge, and the layer was put at the interface by hand. The potentials have no explicit long-range electrostatics. PET-MAD's energies favour large dipoles more than r²SCAN's do, so it probably exaggerates differences between layers. The slab's free faces can set its gap. The melt's height is fixed by an assumed volume for each oxide, which the added thickness mostly repeats.", "note": "This is one small glass. Its step scatters from glass to glass by 0.6 to 1.2 V, depending on the layer, so only the mean of many is a prediction. A state's shares are as the DFT code divides it among the atoms, and another division would give other shares.", "zero_of_the_shifts": "The blank only adds HfO₂ to HfO₂, which should shift nothing, yet its vacuum step lies 0.41 ± 0.05 V from that of the stack with no layer, for an unknown cause. So the zero of these shifts is unsure by about that much, and those from the blank were mostly more negative than the measured ones.", "threshold_shift_of_all_cells_V": {"mean": -1.386, "standard_error": 0.094, "cells": 127, "mean_from_the_stack_with_no_layer": -0.976}, "r2SCAN": {"vacuum_step_hafnia_less_silica_eV": -1.034, "slab_gap_eV": 3.523, "highest_filled_state_shares": {"Si": 0.0, "O": 0.94, "Hf": 0.04, "Ba": 0.01, "Mg": 0.01}, "lowest_empty_state_shares": {"Si": 0.0, "O": 0.4, "Hf": 0.6, "Ba": 0.0, "Mg": 0.0}, "threshold_shift_V": -0.818, "largest_force_left_eV_per_angstrom": 0.058, "dopants": {"Ba": {"effective_coordination_number": 6.0, "oxygen_bond_angstrom": 2.72, "share_of_its_oxygens_on_Si": 0.45, "share_of_its_oxygens_on_Hf": 0.52}, "Mg": {"effective_coordination_number": 4.03, "oxygen_bond_angstrom": 2.008, "share_of_its_oxygens_on_Si": 0.37, "share_of_its_oxygens_on_Hf": 0.53}}, "Si_O_Si_bridges": 43, "oxygens_on_one_Si": 10, "O_O_bonds": 0}, "structure_from_the_learned_potentials": {"cell_angstrom": [10.5, 10.5, 30.0], "elements": "Si O O O O O O Si O Si O O Si O Si Si O O O O O O O Si O Si Si Si O Si O O Si O Si O O O Si Si O O O O O O Si Si O O O O O O Si Si O O O O O Si Si O O O O Si O Si O Si Hf O O Hf O O Hf Hf Hf O O Hf O O Hf O O O O O O Hf Hf O O Hf O O O O O O O O Hf O O Hf O O Hf Hf O O Hf O O O O O O Hf O Hf O O O Hf O O O Hf Hf Hf Hf O O O O O Hf Hf O Ba Mg O Ba O Ba Mg O O O Ba O Mg Mg O Mg O O Ba O Ba O Mg", "tags": "111010101010111010011001010101100011111010010110000111001101001101000001211112221112221121212212111211121112221221221211222121111212212121212222111111111111111111111111", "positions_angstrom": [[10.371, 3.633, 13.798], [3.387, 10.055, 10.552], [0.868, 7.292, 14.264], [4.388, 4.452, 6.182], [2.662, 7.206, 11.341], [7.135, 4.186, 6.115], [2.29, 1.92, 11.859], [8.097, 5.47, 6.491], [0.058, 3.226, 12.178], [2.338, 1.19, 5.927], [6.313, 1.575, 9.892], [5.652, 2.505, 7.56], [5.448, 6.859, 9.598], [6.952, 6.279, 10.014], [9.959, 6.78, 13.655], [0.326, 8.301, 8.552], [7.665, 8.594, 11.533], [5.387, 7.601, 8.16], [7.51, 8.94, 7.093], [7.549, 1.708, 12.085], [4.046, 5.354, 12.445], [2.685, 3.723, 7.895], [7.8, 0.941, 7.684], [1.351, 3.088, 11.193], [9.202, 10.196, 5.538], [6.924, 2.659, 10.974], [0.176, 9.542, 5.869], [3.198, 5.713, 11.076], [9.549, 5.746, 5.79], [3.553, 1.095, 11.093], [9.903, 7.244, 12.072], [5.148, 8.707, 5.898], [6.307, 1.23, 8.331], [0.181, 9.492, 7.484], [2.402, 8.82, 10.973], [5.97, 3.812, 11.657], [9.59, 8.375, 9.681], [4.189, 5.826, 9.809], [7.405, 4.958, 9.202], [5.132, 10.328, 6.154], [9.69, 5.167, 13.856], [1.743, 5.409, 5.954], [5.978, 4.854, 8.396], [2.074, 4.556, 11.022], [0.517, 6.892, 7.761], [3.51, 1.926, 9.643], [5.629, 4.965, 12.751], [0.481, 6.482, 6.187], [0.49, 7.967, 5.402], [2.345, 2.781, 5.469], [3.814, 0.568, 5.609], [5.276, 7.926, 10.818], [1.567, 8.617, 9.569], [1.246, 3.541, 14.588], [2.765, 4.144, 6.324], [6.256, 7.944, 6.829], [7.862, 3.659, 10.043], [6.442, 6.401, 12.684], [8.501, 5.274, 8.066], [4.714, 1.192, 12.193], [6.557, 0.323, 5.492], [7.849, 10.387, 6.422], [6.297, 7.943, 12.096], [9.796, 9.875, 12.123], [1.267, 0.123, 5.297], [1.012, 2.61, 9.663], [5.297, 0.058, 7.78], [2.272, 2.344, 8.64], [1.971, 1.234, 7.51], [5.749, 4.013, 7.006], [7.004, 6.656, 6.211], [9.27, 8.561, 11.292], [9.981, 2.24, 24.268], [4.421, 9.925, 19.563], [7.238, 3.893, 20.952], [0.884, 5.76, 20.452], [9.803, 0.604, 20.888], [3.583, 3.988, 24.694], [2.141, 7.487, 23.173], [4.732, 5.737, 24.26], [3.222, 3.857, 19.19], [6.979, 9.234, 18.971], [4.644, 4.037, 20.875], [9.979, 5.739, 24.276], [5.981, 5.738, 22.676], [6.023, 0.486, 24.642], [0.436, 2.318, 20.564], [1.906, 3.96, 21.022], [8.831, 7.49, 24.703], [3.763, 7.61, 16.674], [8.835, 0.496, 24.702], [1.917, 0.526, 21.026], [8.832, 3.988, 24.698], [4.73, 9.234, 24.266], [0.615, 9.429, 20.606], [0.731, 9.232, 22.691], [8.42, 0.33, 17.135], [8.415, 3.76, 18.95], [10.139, 6.652, 19.159], [0.774, 3.99, 24.641], [7.278, 7.422, 20.974], [0.052, 9.907, 15.289], [9.977, 4.153, 20.268], [3.259, 9.236, 22.879], [9.458, 9.171, 19.46], [1.531, 9.561, 18.858], [8.718, 9.42, 15.658], [8.51, 2.24, 22.879], [0.775, 0.489, 24.641], [7.396, 7.489, 23.169], [9.616, 2.048, 18.917], [3.583, 7.487, 24.693], [9.982, 9.238, 24.278], [5.946, 5.574, 20.406], [8.509, 9.241, 22.892], [3.255, 5.737, 22.877], [8.377, 0.425, 19.301], [0.738, 2.238, 22.685], [5.68, 4.496, 14.263], [6.931, 0.491, 20.963], [0.729, 5.742, 22.689], [3.262, 2.236, 22.884], [6.024, 3.994, 24.641], [5.844, 2.361, 20.634], [3.584, 0.485, 24.697], [5.792, 8.986, 20.547], [1.746, 2.294, 19.038], [7.003, 2.248, 18.944], [4.401, 2.054, 19.272], [7.397, 0.49, 23.174], [1.558, 7.586, 21.069], [8.508, 5.74, 22.888], [6.023, 7.484, 24.637], [8.341, 7.536, 19.01], [7.394, 3.99, 23.169], [2.905, 0.532, 18.951], [4.73, 2.237, 24.273], [7.495, 5.653, 18.938], [5.984, 2.244, 22.69], [2.311, 5.712, 18.996], [0.773, 7.489, 24.651], [5.984, 9.233, 22.684], [2.145, 3.987, 23.168], [2.146, 0.486, 23.17], [5.871, 1.91, 16.064], [0.683, 1.938, 16.627], [7.803, 1.955, 15.867], [8.457, 3.662, 16.982], [3.5, 7.489, 14.108], [7.734, 0.148, 14.409], [3.776, 2.726, 14.641], [0.558, 9.207, 13.533], [8.803, 7.631, 14.435], [5.055, 4.884, 18.584], [5.678, 8.896, 13.231], [7.449, 5.65, 15.76], [9.318, 2.515, 14.38], [5.26, 2.911, 17.565], [6.289, 0.284, 12.915], [3.083, 0.503, 17.02], [9.039, 1.027, 13.052], [4.869, 7.244, 19.982], [2.059, 9.284, 12.469], [5.356, 9.878, 16.846], [8.345, 7.887, 17.036], [1.169, 7.791, 17.106], [3.352, 3.481, 17.227], [4.012, 6.59, 18.28]]}, "structure_after_r2SCAN": {"cell_angstrom": [10.5, 10.5, 30.0], "elements": "Si O O O O O O Si O Si O O Si O Si Si O O O O O O O Si O Si Si Si O Si O O Si O Si O O O Si Si O O O O O O Si Si O O O O O O Si Si O O O O O Si Si O O O O Si O Si O Si Hf O O Hf O O Hf Hf Hf O O Hf O O Hf O O O O O O Hf Hf O O Hf O O O O O O O O Hf O O Hf O O Hf Hf O O Hf O O O O O O Hf O Hf O O O Hf O O O Hf Hf Hf Hf O O O O O Hf Hf O Ba Mg O Ba O Ba Mg O O O Ba O Mg Mg O Mg O O Ba O Ba O Mg", "tags": "111010101010111010011001010101100011111010010110000111001101001101000001211112221112221121212212111211121112221221221211222121111212212121212222111111111111111111111111", "positions_angstrom": [[10.254, 3.61, 13.634], [3.359, 10.067, 10.499], [0.79, 7.168, 14.067], [4.388, 4.452, 6.182], [2.6, 7.181, 11.249], [7.135, 4.186, 6.115], [2.207, 1.912, 11.801], [8.097, 5.47, 6.491], [-0.051, 3.218, 12.019], [2.338, 1.19, 5.927], [6.286, 1.567, 9.884], [5.652, 2.505, 7.56], [5.417, 6.833, 9.578], [6.924, 6.271, 10.016], [9.866, 6.698, 13.465], [0.326, 8.301, 8.552], [7.606, 8.567, 11.454], [5.387, 7.601, 8.16], [7.51, 8.94, 7.093], [7.502, 1.717, 12.042], [3.97, 5.302, 12.326], [2.685, 3.723, 7.895], [7.8, 0.941, 7.684], [1.277, 3.079, 11.106], [9.202, 10.196, 5.538], [6.895, 2.672, 10.936], [0.176, 9.542, 5.869], [3.128, 5.688, 10.97], [9.549, 5.746, 5.79], [3.495, 1.098, 11.062], [9.829, 7.15, 11.882], [5.148, 8.707, 5.898], [6.307, 1.23, 8.331], [0.181, 9.492, 7.484], [2.403, 8.814, 10.935], [5.929, 3.82, 11.586], [9.527, 8.353, 9.577], [4.139, 5.814, 9.722], [7.405, 4.961, 9.2], [5.132, 10.328, 6.154], [9.511, 5.107, 13.671], [1.743, 5.409, 5.954], [5.978, 4.854, 8.396], [1.993, 4.545, 10.919], [0.517, 6.892, 7.761], [3.504, 1.954, 9.639], [5.538, 4.94, 12.688], [0.481, 6.482, 6.187], [0.49, 7.967, 5.402], [2.345, 2.781, 5.469], [3.814, 0.568, 5.609], [5.205, 7.889, 10.806], [1.532, 8.648, 9.565], [1.13, 3.582, 14.414], [2.765, 4.144, 6.324], [6.256, 7.944, 6.829], [7.859, 3.65, 10.019], [6.346, 6.387, 12.665], [8.501, 5.274, 8.066], [4.64, 1.203, 12.167], [6.557, 0.323, 5.492], [7.849, 10.387, 6.422], [6.251, 7.935, 12.066], [9.786, 9.8, 11.982], [1.267, 0.123, 5.297], [0.965, 2.571, 9.591], [5.297, 0.058, 7.78], [2.272, 2.344, 8.64], [1.971, 1.234, 7.51], [5.749, 4.013, 7.006], [7.004, 6.656, 6.211], [9.204, 8.501, 11.175], [9.865, 2.274, 23.891], [4.302, 9.924, 19.176], [7.142, 3.918, 20.582], [0.801, 5.785, 20.089], [9.724, 0.635, 20.54], [3.467, 4.023, 24.317], [2.025, 7.522, 22.796], [4.616, 5.771, 23.883], [3.142, 3.872, 18.819], [6.874, 9.267, 18.636], [4.55, 4.063, 20.511], [9.864, 5.774, 23.899], [5.865, 5.772, 22.298], [5.907, 0.521, 24.265], [0.362, 2.352, 20.192], [1.816, 3.985, 20.65], [8.716, 7.525, 24.326], [3.692, 7.645, 16.406], [8.719, 0.53, 24.325], [1.834, 0.565, 20.646], [8.717, 4.022, 24.321], [4.614, 9.269, 23.889], [0.54, 9.471, 20.231], [0.615, 9.267, 22.314], [8.396, 0.349, 16.861], [8.32, 3.78, 18.619], [10.044, 6.671, 18.81], [0.658, 4.025, 24.264], [7.166, 7.452, 20.618], [0.022, 9.838, 15.114], [9.898, 4.192, 19.906], [3.143, 9.27, 22.502], [9.348, 9.177, 19.174], [1.374, 9.65, 18.439], [8.665, 9.397, 15.436], [8.394, 2.275, 22.502], [0.659, 0.524, 24.264], [7.28, 7.524, 22.792], [9.519, 2.082, 18.593], [3.467, 7.522, 24.316], [9.866, 9.273, 23.901], [5.852, 5.599, 20.049], [8.394, 9.276, 22.514], [3.139, 5.772, 22.5], [8.288, 0.444, 18.99], [0.622, 2.273, 22.308], [5.543, 4.462, 14.191], [6.821, 0.522, 20.608], [0.613, 5.776, 22.312], [3.146, 2.271, 22.507], [5.908, 4.028, 24.264], [5.745, 2.388, 20.266], [3.468, 0.52, 24.32], [5.672, 9.018, 20.185], [1.665, 2.323, 18.656], [6.908, 2.266, 18.587], [4.308, 2.062, 18.913], [7.282, 0.525, 22.797], [1.472, 7.625, 20.68], [8.392, 5.775, 22.511], [5.907, 7.518, 24.26], [8.236, 7.559, 18.721], [7.278, 4.025, 22.792], [2.817, 0.557, 18.548], [4.614, 2.272, 23.896], [7.418, 5.678, 18.59], [5.868, 2.278, 22.313], [2.219, 5.729, 18.626], [0.658, 7.524, 24.274], [5.868, 9.268, 22.307], [2.029, 4.021, 22.791], [2.031, 0.521, 22.793], [5.796, 1.816, 15.744], [0.531, 1.825, 16.332], [7.726, 1.946, 15.594], [8.316, 3.676, 16.654], [3.446, 7.412, 13.941], [7.708, 0.105, 14.203], [3.618, 2.633, 14.434], [0.517, 9.105, 13.395], [8.75, 7.616, 14.21], [4.995, 4.917, 18.236], [5.644, 8.898, 13.2], [7.307, 5.708, 15.569], [9.273, 2.432, 14.198], [5.217, 2.915, 17.205], [6.218, 0.314, 12.87], [3.021, 0.547, 16.628], [9.017, 0.949, 12.872], [4.764, 7.263, 19.658], [2.09, 9.259, 12.445], [5.283, 9.856, 16.486], [8.184, 7.904, 16.762], [1.077, 7.693, 16.837], [3.317, 3.525, 16.876], [3.933, 6.608, 17.974]]}, "run_times": ["melt and quench of 2 cells with the learned potential PET-MAD, 64 runs (168 atoms): 2,081 to 5,093 s each on 4 vCPUs (AMD EPYC, Intel Xeon).", "r²SCAN relaxation, 127 runs (168 atoms): 87 to 958 s each on 16 vCPUs (AMD EPYC, Intel Xeon).", "HSE06 single point, 4 runs (168 atoms): 447 to 773 s each on 16 vCPUs (AMD EPYC, Intel Xeon)."]}